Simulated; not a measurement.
{"formula": "MgMnGeO4", "space_group": "Imma", "property": "Bader charges", "method": {"name": "r²SCAN+U (U = 1.7 eV on Mn), with Bader's analysis of the density", "program": "our DFT code", "known_error": "In our tests on over 100 crystals, our DFT code's and VASP's mean charges of an element differed by 0.01 e in the median, and by about 0.3 e at most, in perchlorates, where our DFT code's match a calculation with all the electrons."}, "notes": ["A Bader charge is not an oxidation state: in a salt it's usually smaller, and in an alloy it also counts how the atoms share the space.", "Our own script averages the atoms' charges, and gives any maximum of the density on a bond between two like atoms of a non-metal or metalloid to those atoms.", "The remaining notes are on the crystal's structure and ground state.", "In our tests on oxides of divalent Mn or Ni, the gap in r²SCAN with a U was mostly too narrow, by up to 1.8 eV.", "r²SCAN+U can choose the wrong magnetic order, or give one to a crystal that really has none."], "caution": "The crystal's structure or ground state is in some doubt; see the notes after the results.", "values": {"mean_charges_e": {"Mg": 1.75, "Mn": 1.51, "Ge": 2.48, "O": -1.44}, "mean_basin_volumes_Å3": {"Mg": 5.5, "Mn": 9.4, "Ge": 6.4, "O": 13.8}}, "structure": {"cell": {"a": 5.942, "b": 5.936, "c": 8.698}, "sites": [["Mg", "4e", 0, 0.25, 0.642], ["Mn", "4c", 0.25, 0.25, 0.25], ["Ge", "4a", 0, 0, 0], ["O", "8h", 0, 0.0019, 0.2122], ["O", "8i", 0.2214, 0.25, -0.0016]], "relaxed_in": "r²SCAN+U (U = 1.7 eV on Mn)", "starting_structure": "a guess, made by putting other elements into a known structure and scaling its cell"}, "ground_state": {"method": "r²SCAN+U", "program": "our DFT code", "energy_above_hull_meV_per_atom": 95, "magnetic_order": "antiferromagnetic"}, "notes_on_the_results": {"notes": ["The remaining notes are on the crystal's structure and ground state.", "Another structure of this formula, one from the Materials Project in space group Pnma, lies 91 meV per atom below the crystal."]}, "run_times": {"this_property": ["Our DFT code, r²SCAN+U single point with Bader charges (28 atoms, 150 k-points, spin-polarised): 41 s on 16 vCPUs (AMD EPYC)."]}}